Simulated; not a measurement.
{"property": "capture of carriers at a defect's level", "host": "zinc-blende GaAs", "formula": "GaAs", "space_group": "F-43m", "defect": "an interstitial Ru", "symbol": "Ru_i", "level": "(+1/0)", "series": ["Capture at the levels of Ru_i in zinc-blende GaAs", "Capture at the (+1/0) level of Ru_i in zinc-blende GaAs, alone and with a neighbouring defect", "Capture at the (+1/0) level of interstitials in zinc-blende GaAs", "Capture at the (+1/0) level of interstitial Ru, in several hosts"], "method": "Every value is calculated by DFT, and not measured, in our plane-wave PAW DFT code. Each is under its method's name: the screened hybrid HSE06; DD-r²SCAN, which is r²SCAN with a share of 1/ε∞ = 0.086 of unscreened exact exchange; the middle-range hybrid HISS; or plain r²SCAN, whose gap is too narrow. The cell has 216 sites, on r²SCAN's lattice, with one mean-value k-point and smooth cutoffs centred on 360 eV (HSE06 and HISS) and 450 eV (DD-r²SCAN and r²SCAN). The defect's runs and the band edges take large frozen cores for As. Each charge's start came from a search of many sites, shapes and spins in r²SCAN and HSE06. HSE06 relaxed those starts. To find two states that a downhill path joins, one charge's structure is then given the other charge and relaxed. Each method relaxed both states at those spins, and followed each along the line through the minima, with closed shells kept unpolarised. Lower electronic states were searched for at both minima's structures, and not at the other points. The points take a looser SCF tolerance than the default, which moved a test's energy by under 0.2 meV. Where the carrier leaves its orbital on the defect, the difference of the two curves is extended as a straight line. Levels have Kumagai and Oba's correction (Phys. Rev. B 89, 195205), and count from that method's own band edges. The ions beyond the cell are added, as a second vibration that a point charge displaces, to the relaxation energies, Huang–Rhys factors, light, barriers and cross-sections. Cross-sections follow Alkauskas, Yan and Van de Walle (Phys. Rev. B 90, 075202), on each method's anharmonic curves. All take HSE06's electron–phonon coupling with the bands within 26 meV of the edge, uncorrected for the cell's charge, and a point charge's Sommerfeld factor at HSE06's harmonic mean mass. That analysis is by our own code. There is no spin–orbit coupling, dispersion term, vibrational entropy or narrowing of the gap by vibrations.", "lab_check": {"result": "This kind missed most of the marks that were set before it was compared with measurements. Only its levels passed. The figures are HSE06's, mostly for Si, Ge and GaN, and no gate oxide or silicon nitride was checked.", "levels": "Passed in HSE06 and DD-r²SCAN, and missed in the other two. 55 of 57 were found, and missed by 0.13 eV on average (10% of the gap), and by up to 0.67. DD-r²SCAN's missed by 0.13, HISS's by 0.18 and r²SCAN's by 0.28. Differences within a host missed by 0.14 eV, which is 90% of their mean size, though those over 0.2 eV had the right sign in 93% of pairs. The only three in oxides (Ga₂O₃ and ZnO) were all about 0.4 eV too shallow (34 to 71% of their depth). HSE06's gaps of GaN and AlN are 8% too narrow, and the other hybrids' 5 to 16% too wide. Oxides' gaps may be further off.", "relaxation_energies": "Missed. 20 were too large by 0.17 eV on average (53% of the measured mean), as an offset and not a factor, and the other hybrids' were larger still. In GaN about 0.07 eV of that comes from how the measured ones are defined. Changes within a host were good to 28%, and those over 0.1 eV had the right sign in 96% of pairs. Ten phonon energies were 37% too low, largely as they leave out the ions beyond the cell.", "light": "Missed. All 16 energies were too low, by 0.45 eV on average (17%; DD-r²SCAN's missed by 12% and HISS's by 11%) and by up to 1.3 in ZnO, though changes over 0.2 eV within a host all had the right sign. Ten widths in GaN were within 11% on average, but their order was unreliable.", "cross_sections": "Missed badly. 30 of 44 got a value. The 16 that release under three times their relaxation energy were off by a median factor of 10, and by up to 10⁵. The other 14 were off by a median factor of about 6,000, and by up to 10¹⁰ or more, nearly all too low, as were all 7 at attractive centres.", "barriers": "Missed. The cross-sections' own had a value for only 11, which missed by 0.02 eV on average, or as much as their size. Of the 16 classical barriers on the curves, 8 were under 0.1 eV, and the rest were 0.12 to 2.3 eV. So a high barrier or a small cross-section here doesn't show that the real capture is slow."}, "known_error": "A random sample, of 69 levels of 25 defects, was repeated in HSE06 in a cell about twice as large, at one k-point. In gaps over 2 eV the levels moved by 0.3% of the gap on average, the relaxation energies by 1.5% of their mean and the barriers by 5% of theirs. In narrower gaps those were 1.3%, 7% and 27%, the last mostly in a few cases. Cross-sections typically moved under twofold, but at worst by over 10⁵ (in Ge). By the later, fuller set of those repeats, about one in nine distances between the minima, and one in seven Huang–Rhys factors, moved by 10% or more. Searching 26 crossings in all coordinates changed their barriers by about 20% of their mean, and lowered 5 by over 0.1 eV. In a small cell, VASP's HSE06 repeated 172 sums of the two relaxation energies to 0.3% of their mean in the wider gaps, and to 0.5% in the narrower. In one more it ended in another electronic state, and was 55% higher. A barrier that rests on an extended curve is rough. Searching 47 defects again, with three times the random moves, found a state that was over 0.1 eV lower at 5 of their 154 stable charges (3%), all in oxides.", "definitions": "Q is the mass-weighted distance along the straight line from the higher charge's minimum (x = 0) to the lower's (x = 1). A charge's relaxation energy is its energy at the other's structure above its own minimum. Its phonon energy is from the cell's curvature along Q about that minimum, and its Huang–Rhys factor counts the phonons in its relaxation. A barrier on the curves is the least classical energy at which the two states meet, with the carrier at its band's edge. Tunnelling or a crossing off the line can make a real activation energy far lower, and a repulsive centre's field adds to it. Marcus's is (released − λ)²/4λ, for the mean relaxation energy λ, where the two are within twofold. A capture is inverted if it releases more than the final charge's relaxation energy. Light's energies are vertical ones, between the level and that band's edge. They're given where they lie in the gap and both charges keep the carrier on the defect, and don't show that it glows. A width is at half height, for a Gaussian. It takes one vibration along the line for all those in the cell, and so is narrower than they would give wherever soft and stiff ones both take part. A cross-section is for direct capture by many phonons alone, into one final structure, and is the coefficient over √(3kT/m), with the density-of-states mass. It leaves out capture through excited or hydrogen-like states, other vibrations, Auger capture and light, so a real one can be far larger. The carrier is taken to be in its band, though many oxides trap holes by themselves. A host's atom between the sites, with an empty site beside it, has sometimes just swung aside by about 1 Å, with its bonds whole. A small v is a vacancy.", "notes_with_values_in_HSE06_unless_they_name_another_method": ["Some of these results are doubtful; see the notes after them."], "band_gap_eV": {"HSE06": 1.35, "DD-r²SCAN": 1.35, "HISS": 1.72, "r²SCAN": 0.96}, "level_above_valence_band_eV": {"HSE06": 0.59, "DD-r²SCAN": 0.51, "HISS": 0.69, "r²SCAN": 0.37}, "distance_between_the_minima_u½Å": {"HSE06": 2.98, "DD-r²SCAN": 2.91, "HISS": 2.83, "r²SCAN": 2.83}, "longest_move_of_an_atom_Å": {"HSE06": 0.09, "DD-r²SCAN": 0.09, "HISS": 0.09, "r²SCAN": 0.08}, "part_of_each_relaxation_energy_from_ions_beyond_the_cell_eV": 0.01, "states": [{"charge": 1, "net_spin_μB": 1, "structure_in_HSE06": "One Ru lies between the sites, with 4 Ga at 2.58 to 2.59 Å and 6 As at 2.77 to 2.93 Å.", "relaxation_energy_eV": {"HSE06": 0.18, "DD-r²SCAN": 0.17, "HISS": 0.2, "r²SCAN": 0.15}, "phonon_energy_meV": {"HSE06": 12, "DD-r²SCAN": 13, "HISS": 14, "r²SCAN": 12}, "Huang_Rhys_factor": {"HSE06": 14.0, "DD-r²SCAN": 13.0, "HISS": 14.0, "r²SCAN": 11.0}}, {"charge": 0, "net_spin_μB": 2, "structure_in_HSE06": "One Ru lies between the sites, with 4 Ga at 2.54 to 2.55 Å and 6 As at 2.86 Å.", "relaxation_energy_eV": {"HSE06": 0.17, "DD-r²SCAN": 0.17, "HISS": 0.19, "r²SCAN": 0.15}, "phonon_energy_meV": {"HSE06": 12, "DD-r²SCAN": 12, "HISS": 14, "r²SCAN": 12}, "Huang_Rhys_factor": {"HSE06": 13.0, "DD-r²SCAN": 13.0, "HISS": 13.0, "r²SCAN": 12.0}}], "electron_capture": {"reaction": "Ru_i(+1) + e⁻ → Ru_i(0)", "centre": "attractive", "energy_released_eV": {"HSE06": 0.76, "DD-r²SCAN": 0.84, "HISS": 1.03, "r²SCAN": 0.59}, "barrier_on_the_curves_eV": {"HSE06": 0.69, "DD-r²SCAN": 0.94, "HISS": 1.35, "r²SCAN": 0.42}, "Marcus's_barrier_eV": {"HSE06": 0.48, "DD-r²SCAN": 0.67, "HISS": 0.9, "r²SCAN": 0.33}, "emitted_light_eV": {"HSE06": 0.59, "DD-r²SCAN": 0.67, "HISS": 0.84, "r²SCAN": 0.44}, "its_width_at_0_K_eV": {"HSE06": 0.11, "DD-r²SCAN": 0.11, "HISS": 0.13, "r²SCAN": 0.11}, "absorbed_light_that_frees_the_carrier_eV": {"HSE06": 0.94, "DD-r²SCAN": 1.01, "HISS": 1.23, "r²SCAN": 0.74}, "doubts_on_the_cross_section": "In HSE06 the capture releases over three times its relaxation energy, where one vibration gives far too little, and other routes usually take over. The coupling along the line is very weak, as it is where symmetry forbids it, so other vibrations, or a band just past the edge, may carry the capture. The coupling is that of one of several orbitals of nearly the same energy, so the carrier's own may differ. An attractive centre often captures much faster through its hydrogen-like states.", "direct_multiphonon_cross_section_at_300_K_cm²": {"HSE06": "under 1e-24", "DD-r²SCAN": "under 1e-24", "HISS": "under 1e-24", "r²SCAN": 3.8e-22}, "in_HSE06": {"coupling_eV_per_u½Å": 0.0004, "coupling_taken_at": "Ru_i(0)", "Sommerfeld_factor_at_300_K": 3.2}}, "hole_capture": {"reaction": "Ru_i(0) + h⁺ → Ru_i(+1)", "centre": "neutral", "energy_released_eV": {"HSE06": 0.59, "DD-r²SCAN": 0.51, "HISS": 0.69, "r²SCAN": 0.37}, "barrier_rests_on_an_extended_curve_in": "HSE06, DD-r²SCAN, HISS and r²SCAN", "barrier_on_the_curves_eV": {"HSE06": 0.23, "DD-r²SCAN": 0.17, "HISS": 0.3, "r²SCAN": 0.08}, "Marcus's_barrier_eV": {"HSE06": 0.25, "DD-r²SCAN": 0.17, "HISS": 0.31, "r²SCAN": 0.08}, "emitted_light_eV": {"HSE06": 0.41, "DD-r²SCAN": 0.34, "HISS": 0.49, "r²SCAN": 0.22}, "its_width_at_0_K_eV": {"HSE06": 0.12, "HISS": 0.13}, "absorbed_light_that_frees_the_carrier_eV": {"HSE06": 0.76, "DD-r²SCAN": 0.68, "HISS": 0.88, "r²SCAN": 0.52}, "doubts_on_the_cross_section": "In HSE06 the capture releases over three times its relaxation energy, where one vibration gives far too little, and other routes usually take over. The coupling along the line is very weak, as it is where symmetry forbids it, so other vibrations, or a band just past the edge, may carry the capture.", "direct_multiphonon_cross_section_at_300_K_cm²": {"HSE06": 1.2e-21, "DD-r²SCAN": 1.1e-20, "HISS": 1.6e-22, "r²SCAN": 1.7e-19}, "its_range_among_the_hybrids_in_decades": 1.8, "in_HSE06": {"coupling_eV_per_u½Å": 0.0001, "coupling_taken_at": "Ru_i(+1)", "Sommerfeld_factor_at_300_K": 1.0, "coefficient_at_300_K_cm³_per_s": 1.9e-14, "cross_section_cm²": {"150 K": 1.4e-23, "450 K": 9.6e-21}, "its_activation_energy_near_300_K_eV": 0.15}}, "agreement_between_methods": {"the_level_lies": {"in the gap's lower half": "HSE06, DD-r²SCAN, HISS and r²SCAN"}, "the_lower_barrier_on_the_curves_is": {"the hole's": "HSE06, DD-r²SCAN, HISS and r²SCAN"}, "the_electron's_capture_is": {"inverted": "HSE06, DD-r²SCAN, HISS and r²SCAN"}, "the_hole's_capture_is": {"inverted": "HSE06, DD-r²SCAN, HISS and r²SCAN"}, "range_of_λ_among_the_hybrids_as_percent_of_its_mean": 15}, "atoms_in_HSE06": {"orbital_that_takes_the_carrier": "By Löwdin's projections at x = 0.5 and one k-point, which can make like atoms differ, it has 50% on Ru1 (mostly d), and 4% on the half of the atoms that is furthest from the defect.", "bonds_and_near_distances_that_change_most_Å_from_+1_to_0": ["As3–Ru1 2.775 → 2.864", "As1–Ru1 2.770 → 2.857", "As2–Ru1 2.771 → 2.858", "As4–Ru1 2.776 → 2.863", "As6–Ru1 2.927 → 2.864", "As5–Ru1 2.920 → 2.857"], "columns": "atom | place at x = 0, in Å from the defect's middle | move to x = 1, in Å | moments at x = 0 and 1, in μB | Bader charges likewise", "nearest_atoms": ["Ru1 | 0.00 0.00 0.00 | 0.00 0.00 0.00 | 0.76 1.49 | -0.04 -0.14", "Ga1 | -1.46 1.46 -1.55 | -0.01 0.01 0.09 | 0.01 0.02 | 0.81 0.80", "Ga2 | 1.46 -1.46 -1.55 | 0.01 -0.01 0.09 | 0.01 0.02 | 0.81 0.80", "Ga3 | 1.47 1.46 1.56 | 0.01 0.01 -0.09 | 0.01 0.02 | 0.81 0.80", "Ga4 | -1.46 -1.47 1.56 | -0.01 -0.01 -0.09 | 0.01 0.02 | 0.81 0.80", "As1 | -2.77 -0.01 0.01 | -0.09 0.00 0.00 | -0.01 0.02 | -0.80 -0.81", "As2 | 0.01 2.77 0.01 | 0.00 0.09 0.00 | -0.01 0.02 | -0.80 -0.80", "As3 | 2.77 0.00 0.01 | 0.09 0.00 0.00 | -0.01 0.02 | -0.81 -0.81", "As4 | 0.00 -2.78 0.01 | 0.00 -0.09 0.00 | -0.01 0.02 | -0.81 -0.81", "As5 | 0.00 0.00 -2.92 | 0.00 0.00 0.06 | 0.04 0.02 | -0.79 -0.81", "As6 | 0.00 0.00 2.93 | 0.00 0.00 -0.06 | 0.04 0.02 | -0.80 -0.81"]}, "curves_in_HSE06": {"columns": "x | Q in u½Å | the cell's energy in eV above its own minimum, of Ru_i(+1) | of Ru_i(0). Brackets mark a point that the curve leaves out, as one charge's electrons are changing their state there or before it, and a dash one that wasn't obtained.", "points": ["-3.83 | -11.43 | 2.619 | 3.584", "-2.85 | -8.50 | 1.410 | 2.260", "-1.88 | -5.62 | 0.606 | 1.276", "-0.92 | -2.74 | 0.142 | 0.571", "0.00 | 0.00 | 0.000 | 0.157", "0.25 | 0.75 | 0.010 | 0.088", "0.50 | 1.49 | 0.041 | 0.039", "0.75 | 2.24 | 0.093 | 0.010", "1.00 | 2.98 | 0.164 | 0.000", "1.94 | 5.79 | (0.362) | 0.141", "2.94 | 8.76 | – | 0.602", "3.95 | 11.78 | – | 1.404", "5.00 | 14.91 | – | 2.606"]}, "host_crystal": {"primitive_cell_Å": ["2.8340 -2.8341 0.0000", "-2.8340 0.0000 -2.8340", "2.8340 2.8341 0.0000"], "supercell_matrix": [[3, 6, 3], [3, 0, 3], [3, 0, -3]], "nearest_image_Å": 17, "means_over_directions_in_r²SCAN": {"optical_permittivity": 11.67, "static_permittivity": 13.6, "mean_longitudinal_optical_phonon_meV": 36}, "masses_of_one_band_and_valley_in_HSE06": {"electron": {"density_of_states": 0.061, "harmonic_mean": 0.061}, "hole": {"density_of_states": 0.58, "harmonic_mean": 0.13}}}, "notes_on_the_results": {"notes_with_values_in_HSE06_unless_they_name_another_method": ["In DD-r²SCAN and r²SCAN the carrier changes its orbital on the defect between the minima. The curves keep to one orbital, so barriers beyond that change are less sure.", "In this host bonds that should be equal can come out slightly unequal. "]}, "run_times": ["HSE06 relaxation and search for lower electronic states in our DFT code, 3 runs (217 atoms): 38 to 59 s each on one H100.", "HSE06 in our DFT code: both charges' relaxations, the points of both curves, and the searches for lower electronic states (217 atoms): 487 s on one H100.", "HSE06 relaxation of the perfect supercell, and band edges in the primitive cell, in our DFT code (216 atoms): 17 s on one H200.", "HSE06 electron–phonon couplings with the band edges in our DFT code (217 atoms): 341 s on one H100.", "DD-r²SCAN in our DFT code: both charges' relaxations, the points of both curves, and the searches for lower electronic states (217 atoms): 623 s on one H100.", "DD-r²SCAN relaxation of the perfect supercell, and band edges in the primitive cell, in our DFT code (216 atoms): 23 s on one H100.", "HISS in our DFT code: both charges' relaxations, the points of both curves, and the searches for lower electronic states (217 atoms): 590 s on one H100.", "HISS relaxation of the perfect supercell, and band edges in the primitive cell, in our DFT code (216 atoms): 28 s on one H200.", "r²SCAN in our DFT code: both charges' relaxations, the points of both curves, and the searches for lower electronic states (217 atoms): 3,143 s on 32 vCPUs (AMD EPYC 9755).", "r²SCAN relaxation of the perfect supercell, and band edges in the primitive cell, in our DFT code (216 atoms): 41 s on 32 vCPUs (AMD EPYC)."]}